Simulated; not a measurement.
{"formula": "BeZnSi2P4", "space_group": "I-4", "property": "Pockels effect", "method": {"name": "r²SCAN perturbation theory for χ⁽²⁾, the Raman tensors, the Born charges and the vibrations at Γ, in a clamped cell at 0 K and at low optical frequency", "program": "The DFT code, with our own scripts for combining those by Veithen, Gonze and Ghosez's formula", "known_error": "In our tests on ten bulk crystals with gaps over 1.5 eV in r²SCAN, a main entry was typically 16% from the measured one and 0.6 to 1.3 times it, but three or four times off against films of AlN and GaN, and other entries were rougher."}, "notes": ["r is in Voigt's notation, with x, y and z along a, b and c. Symmetry gives the entries that aren't listed, and all change sign in the inverted crystal.", "Each largest value is over all polarisations of the light and directions of the field. The field's sense, which isn't given, is the one that makes r positive, and its parts' signs follow that.", "A field E changes the refractive index n by −n³rE/2.", "The remaining notes are on the crystal's structure and ground state.", "The gap in r²SCAN is typically 20 to 30% too narrow, by our tests."], "structure": {"cell": {"a": 5.242, "c": 10.356}, "sites": [["Be", "2a", 0, 0, 0], ["Zn", "2c", 0, 0.5, 0.25], ["Si", "2b", 0, 0, 0.5], ["Si", "2d", 0, 0.5, 0.75], ["P", "8g", 0.2372, 0.2519, 0.8803]], "relaxed_in": "r²SCAN", "starting_structure": "a calculated one from the Open Quantum Materials Database"}, "values": {"largest_r_pm_per_V": 1.72, "largest_n3r_pm_per_V": 47.5, "largest_n3r_over_the_permittivity_along_the_field_pm_per_V": 4.49, "of_the_largest_r": {"light_polarised": "at θ = 55° from z and φ = 44° from x", "field": "at θ = 54° from z and φ = 43° from x", "electrons_part_pm_per_V": 1.95, "ions_part_pm_per_V": -0.22, "clamped_permittivity_along_the_field": 10.6, "vibrations_that_give_most": [{"frequency_cm-1": 534, "part_pm_per_V": -0.18, "kinetic_energy": "66% on Be, 24% on P and 10% on Si"}, {"frequency_cm-1": 558, "part_pm_per_V": -0.08, "kinetic_energy": "76% on Be and 17% on P"}, {"frequency_cm-1": 247, "part_pm_per_V": 0.05, "kinetic_energy": "53% on P, 32% on Si and 15% on Be"}]}, "r_pm_per_V": {"r63": 1.51, "r41": 1.48, "r51": 0.07, "r13": 0.04}, "electrons_parts_pm_per_V": {"r63": 1.7, "r41": 1.67, "r51": 0.08, "r13": 0.08}, "ions_parts_pm_per_V": {"r63": -0.2, "r41": -0.19, "r51": -0.01, "r13": -0.04}, "refractive_indices_for_light_polarised": {"across c": 3.012, "along c": 3.042}}, "ground_state": {"method": "r²SCAN", "program": "dft", "energy_above_hull_meV_per_atom": 10, "magnetic_order": "none"}, "notes_on_the_results": {"notes": ["The electrons' response keeps r²SCAN's own gap, which is about 1.6 eV on its k-mesh, though a mesh can miss the band edges. The cell is clamped, as above its acoustic resonances, so the part that a piezoelectric strain adds is left out.", "The product n³r is largest for about the same light and field as r.", "The ratio of n³r to the clamped permittivity along the field is largest for about the same light and field as r."]}, "run_times": {"this_property": ["r²SCAN DFPT Raman tensors and χ⁽²⁾ with their ground state (8 atoms, 5×5×5 k-mesh, 9×9×9 k-mesh for the density and further k-points of its own for the field's response): 2.0 min on 16 vCPUs (AMD EPYC).", "r²SCAN DFPT Γ-point phonons, permittivity and Born charges with their ground state (8 atoms, 5×5×5 k-mesh, further k-points of its own for the field's response): 15 s on 16 vCPUs (AMD EPYC).", "Together these used 36 vCPU-minutes."]}}